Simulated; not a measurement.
{"formula": "Y2Zn2Ga", "space_group": "C2/m", "property": "orbital make-up of the electronic states", "method": {"name": "r²SCAN, with Löwdin's projections of the states", "program": "our DFT code", "known_error": "In our tests on 61 crystals, our DFT code and VASP agreed within 0.05 eV on a centre and 1 point on a share nine times in ten, but another choice of orbitals often changes a share by 10 to 60% of itself, and typically moves a centre by 0.1 eV, or by 0.3 for an early metal's d and 0.7 for a metal's p."}, "notes": ["Our DFT code projects the states on free atoms' orbitals, made orthogonal by Löwdin's method, and our own script averages over energy, so counts and shares are approximate.", "A shell's centre is the mean energy of the middle 80% of its filled states, over all its element's atoms, and its marks are the means around their 10% and 90% points. Its count includes its share of the bonds, so a formally empty shell has one too.", "In our tests against measurement (in arXiv:1505.05245 and arXiv:2007.11150), r²SCAN put the d states of Zn and Cd 1.6 to 3.2 eV too high.", "Energies are from the Fermi level, and states are counted down to −17 eV. A shell may have gaps between its marks, so its centre is a mean and needn't be a level. Weight in a distant band can pull a mark far out, and the centre too.", "Densities of states are of both spins, and are converged to about 5%, except beside narrow peaks and in dips. Those at the Fermi level are averaged over about 0.1 eV, so beside a steep edge they take in its tail.", "The rest of the states lies in shells that aren't named, such as most elements' outer s, or in no orbital, as between the atoms. Most metals' empty p shells aren't projected on, so their neighbours' counts and shares take in part of that weight.", "The d shell of Y is wide enough to take in part of the neighbours' states, so its weight in the filled states and at the Fermi level can be too high."], "structure": {"cell": {"a": 10.54, "b": 4.327, "c": 10.562, "beta": 117.61}, "sites": [["Y", "4i", 0.0198, 0, 0.3368], ["Y", "4i", 0.1913, 0, 0.1039], ["Zn", "4i", 0.3601, 0, 0.4407], ["Zn", "4i", 0.4827, 0, 0.1149], ["Ga", "4i", 0.2739, 0, 0.661]], "relaxed_in": "r²SCAN", "starting_structure": "a calculated one from the Alexandria database"}, "values": {"filled_shells": {"Y 4d": {"electrons_per_atom": 2.3, "centre_eV": -1.72, "lower_mark_eV": -5.6, "upper_mark_eV": -0.2}, "Zn 3d": {"electrons_per_atom": 9.9, "centre_eV": -7.27, "lower_mark_eV": -7.6, "upper_mark_eV": -7.0}, "Ga 4s": {"electrons_per_atom": 1.3, "centre_eV": -6.54, "lower_mark_eV": -8.5, "upper_mark_eV": -2.8}, "Ga 4p": {"electrons_per_atom": 3.1, "centre_eV": -2.24, "lower_mark_eV": -5.8, "upper_mark_eV": -0.6}}, "states_at_the_fermi_level_per_eV_per_atom": 0.69, "mean_states_per_eV_per_atom_in_ranges_from_the_fermi_level": {"−1.5 to 0 eV": 0.67, "−0.3 to 0 eV": 0.67, "0 to 0.3 eV": 0.67, "0 to 1.5 eV": 0.57}, "shares_at_the_fermi_level_percent": {"Y 4d": 70, "Ga 4p": 10, "Zn 3d": 1, "the rest": 19}, "states_at_the_fermi_level_per_eV_per_atom_of_its_element": {"Y 4d": 1.19, "Zn 3d": 0.016, "Ga 4s": 0.017, "Ga 4p": 0.33}}, "ground_state": {"method": "r²SCAN", "program": "our DFT code", "energy_above_hull_meV_per_atom": 53, "magnetic_order": "none"}, "notes_on_the_results": {"notes": ["Within 1.5 eV of the Fermi level the density of states, per eV and atom and averaged over about 0.1 eV, is highest (0.78) at −0.65 eV. It stays above half of that from −1.63 to +1.38 eV, which reaches beyond those 1.5 eV. Within 1.5 eV of the Fermi level it is lowest (0.38) at +1.45 eV."]}, "run_times": {"this_property": ["Our DFT code, r²SCAN single point with density of states (10 atoms, 9×9×9 k-mesh, 17×17×17 k-mesh for the density of states): 3.7 min on 16 vCPUs (Intel Xeon)."]}}